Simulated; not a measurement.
{"formula": "Nb2AlC", "space_group": "P6_3/mmc", "property": "sound speeds, the Debye temperature, and rough estimates of the thermal conductivity", "method": {"name": "Christoffel's equation for sound, starting from the crystal as relaxed in BLYP", "program": "dft", "run_in": "BLYP", "by_quantity": ["Debye temperature, longitudinal speed of sound, transverse speed of sound: BLYP, from the elastic constants"], "in_general": "The elastic constants, from strained cells in the ground state's own method, give the speeds and the Debye temperature. Cahill's model gives the conductivity of a glass, and Slack's formula a rough one for the crystal, with no scattering calculated and the anharmonicity guessed from Poisson's ratio. In our test on 51 measured crystals, with r²SCAN's elastic constants, Slack's was typically off by a factor of 2.6, either way. The ground state's own program gives the stresses. Our own scripts fit the elastic constants to them, and apply the published formulas."}, "structure": {"cell": {"a": 3.168, "c": 13.982}, "sites": [["Nb", "4f", "1/3", "2/3", 0.5893], ["Al", "2c", "1/3", "2/3", 0.25], ["C", "2a", 0, 0, 0]], "relaxed_in": "BLYP", "starting_structure": "a calculated one from the Materials Project"}, "values": {"longitudinal_sound_speed_of_a_polycrystal_in_km/s": 6.9, "shear_sound_speed_of_a_polycrystal_in_km/s": 4.07, "Debye_mean_of_the_sound_speeds_in_km/s": 4.5, "highest_sound_speed_in_any_direction_in_km/s": 7.11, "lowest_sound_speed_in_any_direction_in_km/s": 3.64, "acoustic_impedance_of_a_polycrystal_in_MRayl": 42.4, "Debye_temperature_from_the_elastic_constants_in_K": 541, "least_lattice_thermal_conductivity_at_300_K_by_Cahill's_model_in_W/(m_K)": 1.13, "lattice_thermal_conductivity_at_300_K_by_Slack's_formula_in_W/(m_K)": null}, "notes_on_the_results": {"notes": ["Sound, from the elastic constants by the DFT code's BLYP: in a polycrystal 6.90 km/s lengthwise and 4.07 in shear, from a bulk modulus of 156 GPa, a shear modulus of 102 GPa and a density of 6.15 g/cm³. Its acoustic impedance is 42.4 MRayl.", "The three waves' speeds in km/s are 6.74, 4.45 and 4.03 along a; 6.52, 4.45 and 4.45 along c. Over all directions they range from 3.64 to 7.11.", "Debye temperature: 541 K, from a mean speed of 4.50 km/s, which is over the single crystal's directions and weights the slowest waves most.", "Cahill's model gives 1.13 W/(m K) at 300 K for the conductivity that its lattice would have as a glass, which is roughly the least that it could have.", "In BLYP it is a metal, whose electrons carry and scatter heat, so Slack's estimate is left out."]}, "run_times": {"this_calculation": ["BLYP relaxation in a fixed cell for the elastic constants, 4 runs (8 atoms, 2,205 k-points): from 5 s (3 steps) to 29 s (4 steps) on 16 vCPUs (AMD EPYC), summing to 70 s."]}}